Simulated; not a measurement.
{"formula": "Cs3LaBr6", "space_group": "C2/c", "property": "orbital make-up of the electronic states", "method": {"name": "r²SCAN+rVV10, with Löwdin's projections of the states", "program": "our DFT code", "known_error": "In our tests on 61 crystals, our DFT code and VASP agreed within 0.05 eV on a centre and 1 point on a share nine times in ten, but another choice of orbitals often changes a share by 10 to 60% of itself, and typically moves a centre by 0.1 eV, or by 0.3 for an early metal's d and 0.7 for a metal's p."}, "notes": ["Our DFT code projects the states on free atoms' orbitals, made orthogonal by Löwdin's method, and our own script averages over energy, so counts and shares are approximate.", "A shell's centre is the mean energy of the middle 80% of its filled states, over all its element's atoms, and its marks are the means around their 10% and 90% points. Its count includes its share of the bonds, so a formally empty shell has one too.", "Energies are from the valence-band top, and states are counted down to −12 eV, or −17 for Cs 5p, La 5d and Br 4p. A shell may have gaps between its marks, so its centre is a mean and needn't be a level. Weight in a distant band can pull a mark far out, and the centre too.", "The shares of the highest filled and the lowest empty state are means over any states that are degenerate with them. Those within 0.3 eV can differ, since a flatter band nearby can outweigh that state.", "The rest of the states lies in shells that aren't named, such as most elements' outer s, or in no orbital, as between the atoms. Most metals' empty p shells aren't projected on, so their neighbours' counts and shares take in part of that weight.", "The empty d shell of Cs isn't projected on, so the other atoms' shares take in part of that weight.", "The d shell of La is wide enough to take in part of the neighbours' states, so its weight in the filled states can be too high.", "The f shell of La is empty in the free atom, so its count is mixed in from other states, and its weight in the filled states depends much on the projection.", "r²SCAN puts the empty f levels of La too low, so their share of the lowest empty states can be too high.", "These states are calculated without spin–orbit coupling, which would split Br 4p and Cs 5p.", "The remaining notes are on the crystal's structure and ground state.", "The gap of a halide in r²SCAN+rVV10 is typically 25 to 35% too narrow, by our tests."], "caution": "The crystal's structure or ground state is in some doubt; see the notes after the results.", "values": {"filled_shells": {"Cs 5p": {"electrons_per_atom": 6.0, "centre_eV": -6.51, "lower_mark_eV": -6.6, "upper_mark_eV": -6.4}, "La 5d": {"electrons_per_atom": 1.6, "centre_eV": null, "lower_mark_eV": null, "upper_mark_eV": -1.0}, "La 4f": {"electrons_per_atom": 0.2, "centre_eV": -0.6, "lower_mark_eV": -1.0, "upper_mark_eV": -0.3}, "Br 4p": {"electrons_per_atom": 5.6, "centre_eV": -0.92, "lower_mark_eV": -1.7, "upper_mark_eV": -0.3}}, "shares_within_0.3_eV_of_the_valence_band_top_percent": {"Br 4p": 97, "La 4f": 1, "La 5d": 1, "the rest": 2}, "shares_within_0.3_eV_of_the_conduction_band_bottom_percent": {"La 4f": 96, "Br 4p": 1, "the rest": 2}, "shares_of_the_highest_filled_state_percent": {"Br 4p": 98, "the rest": 1}, "shares_of_the_lowest_empty_state_percent": {"La 4f": 98, "the rest": 2}}, "structure": {"cell": {"a": 28.416, "b": 8.59, "c": 13.624, "beta": 98.93}, "sites": [["Cs", "8f", 0.049, 0.2054, 0.9221], ["Cs", "8f", 0.1565, 0.1835, 0.6449], ["Cs", "8f", 0.159, 0.3238, 0.2961], ["La", "4c", 0.25, 0.25, 0], ["La", "4e", 0, 0.2985, 0.25], ["Br", "8f", 0.058, 0.2597, 0.4433], ["Br", "8f", 0.0606, 0.0561, 0.1798], ["Br", "8f", 0.0599, 0.444, 0.6991], ["Br", "8f", 0.1725, 0.038, 0.9171], ["Br", "8f", 0.17, 0.4511, 0.0308], ["Br", "8f", 0.2495, 0.1085, 0.197]], "relaxed_in": "r²SCAN+rVV10", "starting_structure": "a calculated one from the Materials Project"}, "ground_state": {"method": "r²SCAN+rVV10", "program": "our DFT code", "energy_above_hull_meV_per_atom": 16, "magnetic_order": "none"}, "notes_on_the_results": {"notes": ["Part of La 5d lies far down, among the s bands, which pull its lower mark down to −12.8 eV, and can pull its centre too, which comes out at −2.55 eV, so neither is given as a value.", "The highest energy at which Cs 5p holds most of the states is −6.33 eV, and the next band begins 4.35 eV above that.", "The remaining notes are on the crystal's structure and ground state.", "Another structure of this formula, one built by analogy with a form of Cs₃LaI₆, in space group P4_2/m, lies 5 meV per atom below the crystal."]}, "run_times": {"this_property": ["Our DFT code, r²SCAN+rVV10 single point with density of states (40 atoms, 3×3×3 k-mesh, 245-point k-mesh for the density of states): 14 min on 16 vCPUs (AMD EPYC)."]}}